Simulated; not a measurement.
{"formula": "Y2Pd3Ge4", "space_group": "Cmce", "property": "electric field gradients and quadrupole couplings", "method": {"name": "r²SCAN", "program": "our DFT code", "known_error": "In our tests on 74 crystals, 83 quadrupole couplings of various elements lay typically 10% from the measured ones, and within 25% four times in five, though small ones can be far off."}, "notes": ["The gradients are for atoms at rest. Vzz is the tensor's principal value of largest size. A coupling is the size of eQVzz/h, for the isotope's tabulated quadrupole moment Q (Stone, IAEA, INDC(NDS)-0833, 2021). A site's number counts its element's sites in the structure's order."], "caution": "Some of these results are doubtful; see the notes after them.", "values": {"sites": {"Y": {"Vzz_1e21_V_per_m2": -4.2, "asymmetry": 0.68}, "Pd1": {"Vzz_1e21_V_per_m2": 3.31, "asymmetry": 0.95, "isotope": "105Pd", "quadrupole_coupling_size_MHz": 52.9, "highest_NQR_line_MHz": 14.1}, "Pd2": {"Vzz_1e21_V_per_m2": 2.22, "asymmetry": 0.74, "isotope": "105Pd", "quadrupole_coupling_size_MHz": 35.5, "highest_NQR_line_MHz": 9.79}, "Ge1": {"Vzz_1e21_V_per_m2": 10.3, "asymmetry": 0.36, "Vzz_axis": "at 45° to its shortest bond (to Pd)", "isotope": "73Ge", "quadrupole_coupling_size_MHz": 48.6, "highest_NQR_line_MHz": 8.01}, "Ge2": {"Vzz_1e21_V_per_m2": 5.45, "asymmetry": 0.93, "Vzz_axis": "at 36° to its shortest bond (to Pd)", "isotope": "73Ge", "quadrupole_coupling_size_MHz": 25.8, "highest_NQR_line_MHz": 3.99}}}, "structure": {"cell": {"a": 5.775, "b": 15.001, "c": 7.487}, "sites": [["Y", "8f", 0, 0.109, 0.4106], ["Pd", "4a", 0, 0, 0], ["Pd", "8e", 0.25, 0.275, 0.25], ["Ge", "8e", 0.25, 0.4425, 0.25], ["Ge", "8f", 0, 0.1808, 0.0289]], "relaxed_in": "r²SCAN", "starting_structure": "a calculated one from the Alexandria database"}, "ground_state": {"method": "r²SCAN", "program": "our DFT code", "energy_above_hull_meV_per_atom": 61, "magnetic_order": "none"}, "notes_on_the_results": {"notes": ["By Löwdin's projections, Ge1's p orbital along the axis of Vzz holds 0.81 electrons, and the two across it 1.05 each on average; Ge2's p orbital along the axis of Vzz holds 0.90 electrons, and the two across it 1.01 each on average. These counts move charge from anions to cations, so they compare only between sites with like neighbours, and to about 0.03 electron. In our tests such counts followed large changes of a gradient, but not always those of about 10%.", "The gradient at Pd1 and Pd2 is what is left of large parts that cancel. In our repeats of gradients over 0.3 × 10²¹ V/m² that passed our other checks, our DFT code's and VASP's sizes differed by over a quarter at 3 of 36 sites of Pd and 12 of 55 of Pt.", "At Y, Pd1 and Pd2, a coarser mesh of k-points may change the gradient by up to a quarter, or by 0.04 × 10²¹ V/m² where it is small.", "Where the asymmetry is near 1, Vzz's sign and axis say little."]}, "run_times": {"this_property": ["Our DFT code, r²SCAN single point with electric field gradients, 2 runs (18 atoms): 23 s (320 k-points) and 47 s (672 k-points) on 16 vCPUs (Intel Xeon).", "Our DFT code, r²SCAN single point (18 atoms, 320 k-points): 38 s on 16 vCPUs (Intel Xeon).", "Together these used 29 vCPU-minutes."]}}